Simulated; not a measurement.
{"formula": "TiRuIrGa", "space_group": "F-43m", "property": "second-order optical susceptibility", "method": {"name": "r²SCAN perturbation theory to third order, for the electrons at low frequency with the ions held", "program": "The DFT code, with our own scripts for the figures over directions", "known_error": "The error of these figures isn't known, since our tests against measurement counted no such run."}, "notes": ["The response has local fields but no excitons, and keeps r²SCAN's own gap, which is about 0.1 eV on its k-mesh, though a mesh can miss the band edges.", "A direction in square brackets is a lattice vector's.", "The values leave out spin–orbit coupling.", "The remaining notes are on the crystal's structure and ground state.", "The ground state's two gaps alone don't show whether spin–orbit coupling has inverted the bands.", "In an intermetallic compound, boride, carbide or silicide of a transition metal, the gap in r²SCAN can be too wide as well as too narrow."], "caution": "Some of these results are doubtful; see the notes after them.", "values": {"powder_d_pm_per_V": null, "largest_d_with_pump_and_harmonic_polarised_alike_pm_per_V": null}, "structure": {"cell": {"a": 6.073}, "sites": [["Ti", "4a", 0, 0, 0], ["Ru", "4c", 0.25, 0.25, 0.25], ["Ir", "4d", 0.75, 0.75, 0.75], ["Ga", "4b", 0.5, 0.5, 0.5]], "relaxed_in": "r²SCAN", "starting_structure": "a calculated one from the Open Quantum Materials Database"}, "ground_state": {"method": "r²SCAN", "program": "dft", "energy_above_hull_meV_per_atom": 0, "magnetic_order": "none"}, "notes_on_the_results": {"notes": ["This run failed a check, so its figures are only in these notes, as calculated, and aren't given as values. In r²SCAN the gap is only 0.06 eV, under our limit of 0.3 eV, below which a response of third order may be far off. In r²SCAN the least direct gap is only 0.14 eV, under our limit of 0.7 eV, below which a response of third order depends strongly on the gap, and may not be converged.", "d = χ⁽²⁾/2 in pm/V, with x, y and z along a, b and c: d₁₄ = −458, and symmetry gives the rest.", "Kurtz and Perry's root mean square over orientations, as for a powder, is 387 pm/V. With the pump and its harmonic polarised alike, d reaches 529 pm/V, along [111].", "The electrons' refractive index at low frequency is 6.468. Miller's ratio, the powder's d over the cube of the mean susceptibility of 40.8, is 0.006 pm/V. The run bounds its own numerical error at 0.36 pm/V in an entry of d."]}, "run_times": {"this_property": ["r²SCAN DFPT Raman tensors and χ⁽²⁾ with their ground state (4 atoms, 6×6×6 k-mesh, 18×18×18 k-mesh for the density and further k-points of its own for the field's response): 3.6 min on 16 vCPUs (AMD EPYC)."]}}